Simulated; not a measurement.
{"formula": "HgIn2Te4", "space_group": "I-42m", "property": "the gap in a hybrid made for molecules, with unscreened exchange at long range", "method": {"name": "a long-range corrected hybrid, starting from the crystal as relaxed in r²SCAN+rVV10", "program": "dft", "settings": {"hybrid": "LC-wPBE"}, "run_in": "LC-ωPBE", "as_run": ["The DFT code calculated the crystal as relaxed in r²SCAN+rVV10, with no atom moved, in LC-ωPBE, which has no exact exchange at short range and 100% at long range, on PBE."], "in_general": "CAM-B3LYP (Yanai et al., 2004) and LC-ωPBE (Vydrov and Scuseria, 2006) lack a crystal's screening. Spin–orbit coupling and zero-point motion are left out. Allowing for those, in our tests CAM-B3LYP's gaps were 1 to 3 eV too wide in semiconductors and main-group oxides, and LC-ωPBE's 4 to 5, reaching 5 and 7 with partly filled d shells. CAM-B3LYP was within about 1 eV in alkali halides and alkaline-earth fluorides. The DFT code gives the levels and the moments. Our own scripts find the band edges, taking levels between the k-mesh's points from a like hybrid of shorter range.", "caveats": ["Spin–orbit coupling, which is left out, may narrow this gap. In our tests on 257 tellurides, pooled over methods from PBE and r²SCAN to hybrids and G₀W₀, it took 0.2 eV off the gap in the median, and up to 0.6.", "Two orderings of Hg and In have been reported. This is the one in I-42m, and the one in I-4 is calculated apart."]}, "notes": ["The DFT code calculated the crystal as relaxed in r²SCAN+rVV10, with no atom moved, in LC-ωPBE, which has no exact exchange at short range and 100% at long range, on PBE."], "structure": {"cell": {"a": 6.217, "c": 12.663}, "sites": [["Hg", "2a", 0, 0, 0], ["In", "4d", 0, 0.5, 0.25], ["Te", "8i", 0.2794, 0.2794, 0.1131]], "relaxed_in": "r²SCAN+rVV10", "starting_structure": "a guess, made by ordering Hg and In as in a defect stannite, in the cell of an entry of the Crystallography Open Database"}, "values": {"band_gap_by_LC-ωPBE_in_eV": 5.37}, "notes_on_the_results": {"notes": ["Band gap (LC-ωPBE): 5.37 eV, direct, at Γ. Spin–orbit coupling, which is left out, may narrow this gap. In our tests on 257 tellurides, pooled over methods from PBE and r²SCAN to hybrids and G₀W₀, it took 0.2 eV off the gap in the median, and up to 0.6. r²SCAN+rVV10's own gap is 0.86 eV, and direct."]}, "run_times": {"this_calculation": ["LC-ωPBE single point (7 atoms, 75 k-points): 54 s on 16 vCPUs (Intel Xeon).", "The DFT code, double-range-separated hybrid single point with band energies (7 atoms, 75 k-points, bands at 4 k-points): 3.0 min on 16 vCPUs (Intel Xeon).", "Together these used 62 vCPU-minutes."]}}